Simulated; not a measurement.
{"formula": "CaMg3(CO3)4", "space_group": "R32", "property": "band gap", "method": {"name": "HSE06, without phonons or spin–orbit coupling, but for the values that name the coupling", "program": "dft"}, "notes": ["HSE06's band edges were sought on its k-mesh, at points where the ground state's bands lie at or near their edges, and where its own levels pointed to a narrower gap. So a place that symmetry doesn't fix is usually taken from those bands, and is only rough.", "Coordinates of k are in the reciprocal axes of the conventional cell."], "structure": {"cell": {"a": 9.506, "c": 7.773}, "sites": [["Ca", "3a", 0, 0, 0], ["Mg", "9d", 0.5439, 0, 0], ["C", "3b", 0, 0, 0.5], ["C", "9e", 0.4553, 0, 0.5], ["O", "9e", 0.5909, 0, 0.5], ["O", "9e", 0.8649, 0, 0.5], ["O", "18f", 0.0106, 0.2088, 0.1826]], "relaxed_in": "r²SCAN", "starting_structure": "a measured one from the Crystallography Open Database"}, "values": {"band_gap_eV": 7.03, "gap_type": "indirect, but nearly direct", "valence_top_at": "Γ", "conduction_bottom_at": "near k = (0, 0.01, 0.7)", "least_direct_gap_eV": 7.05, "least_direct_gap_at": "near k = (0, 0.01, 0.7)", "band_gap_with_spin_orbit_eV": 7.03}, "ground_state": {"method": "r²SCAN", "program": "dft", "energy_above_hull_meV_per_atom": 5, "band_gap_eV": 5.69, "magnetic_order": "none"}, "notes_on_the_results": {"notes": ["Spin–orbit coupling doesn't change the gap in r²SCAN on this structure, and so is taken not to change HSE06's."], "on_the_method": {"known_error": "In our tests on 19 crystals other than halides to which it gave over 6 eV, HSE06 missed the measured gap, mostly an edge of absorption, by 0.65 eV on average, and was usually too narrow."}}, "run_times": {"this_property": ["HSE06 single point with band energies (20 atoms, 3×3×3 k-mesh, bands at 4 k-points): 30 s on 16 vCPUs (AMD EPYC).", "r²SCAN+SOC single point with band energies (20 atoms, 54 k-points, with a search for the band edges): 3.5 min on 16 vCPUs (Intel Xeon).", "Together these used 64 vCPU-minutes.", "Of these, the runs added for a study of the band edges with spin–orbit coupling used 56 vCPU-minutes."]}}